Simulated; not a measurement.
{"formula": "Ba4PdGa3", "space_group": "Pmm2", "property": "Bader charges", "method": {"name": "r²SCAN, with Bader's analysis of the density", "program": "our DFT code", "known_error": "In our tests on over 100 crystals, our DFT code's and VASP's mean charges of an element differed by 0.01 e in the median, and by about 0.3 e at most, in perchlorates, where our DFT code's match a calculation with all the electrons."}, "notes": ["Sites are numbered by element in the order of the structure's list, and are given only where an element's atoms differ by 0.05 e or more.", "A Bader charge is not an oxidation state: in a salt it's usually smaller, and in an alloy it also counts how the atoms share the space.", "Our own script averages the atoms' charges, and gives any maximum of the density on a bond between two like atoms of a non-metal or metalloid to those atoms.", "Electrons between the atoms, as in an electride, count as an atom's unless the density has a maximum there."], "caution": "The crystal's structure or ground state is in some doubt; see the notes after the results.", "structure": {"cell": {"a": 4.532, "b": 5.201, "c": 11.547}, "sites": [["Ba", "1a", 0, 0, 0], ["Ba", "1b", 0, 0.5, 0.4865], ["Ba", "1c", 0.5, 0, 0.7042], ["Ba", "1d", 0.5, 0.5, 0.2004], ["Pd", "1a", 0, 0, 0.2955], ["Ga", "1b", 0, 0.5, 0.796], ["Ga", "1c", 0.5, 0, 0.3905], ["Ga", "1d", 0.5, 0.5, 0.9025]], "relaxed_in": "r²SCAN", "starting_structure": "a calculated one from the Alexandria database"}, "values": {"mean_charges_e": {"Ba": 1.07, "Pd": -1.36, "Ga": -0.97}, "charges_of_unlike_sites_e": {"Ga1": -1.06, "Ga2": -0.78, "Ga3": -1.06}, "mean_basin_volumes_Å3": {"Ba": 33.4, "Pd": 35.2, "Ga": 34.5}}, "ground_state": {"method": "r²SCAN", "program": "our DFT code", "energy_above_hull_meV_per_atom": 37, "magnetic_order": "ferromagnetic", "kind_of_order_is_decided_in_this_method": false}, "notes_on_the_results": {"notes": ["The remaining notes are on the crystal's structure and ground state.", "DFT often gives a metal weak moments that the real one lacks, so this one's may not be real."]}, "run_times": {"this_property": ["Our DFT code, r²SCAN single point with Bader charges (8 atoms, 336 k-points, spin-polarised): 89 s on 16 vCPUs (AMD EPYC)."]}}